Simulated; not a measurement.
{"formula": "Li4HgAs2", "space_group": "R-3m", "property": "spin–orbit splittings at the band edges", "method": {"name": "r²SCAN with spin–orbit coupling", "program": "dft", "known_error": "In our tests on 11 semiconductors with no atom heavier than tellurium, r²SCAN's split-off energies were typically 5% under the measured ones (in Carrier and Wei, arXiv:cond-mat/0403409), while its gaps are usually too narrow, and its spin splittings have had only one test against measurement (Sakano et al., arXiv:1205.3005)."}, "notes": ["The bands, and so the gap, were made self-consistent with spin–orbit coupling, with no atom moved.", "The crystal has an inversion, which with time reversal keeps every level twofold, so no band's spins are split.", "Coordinates of k are in the reciprocal axes of the conventional cell.", "The remaining notes are on the crystal's structure and ground state.", "With spin–orbit coupling a gap in r²SCAN is usually too narrow, so it needn't be nearer the real one than the gap without."], "caution": "The crystal's structure or ground state is in some doubt; see the notes after the results.", "values": {"r²SCAN_gap_without_the_coupling_eV": 0.77, "r²SCAN_gap_with_the_coupling_eV": 0.65, "valence_top_at": "zone-boundary point k = (0, 0, 1.5)", "conduction_bottom_at": "near k = (0.48, 0, 0.92)", "valence_spin_splitting_meV": 0, "valence_spin_splitting_coefficient_α_eV_Å": 0, "conduction_spin_splitting_meV": 0, "conduction_spin_splitting_coefficient_α_eV_Å": 0}, "structure": {"cell": {"a": 4.492, "c": 25.048}, "sites": [["Li", "6c", 0, 0, 0.2062], ["Li", "6c", 0, 0, 0.4181], ["Hg", "3a", 0, 0, 0], ["As", "6c", 0, 0, 0.0993]], "relaxed_in": "r²SCAN", "starting_structure": "a calculated one, made by putting other elements into a structure from the Materials Project or the Crystallography Open Database and relaxing it with the learned potential PET-OMat"}, "ground_state": {"method": "r²SCAN", "program": "dft", "energy_above_hull_meV_per_atom": 1, "magnetic_order": "none"}, "notes_on_the_results": {"notes": ["Without the coupling, neither edge is a threefold level that lies clear of the other bands, so no split-off energy is given.", "The remaining notes are on the crystal's structure and ground state.", "Without spin–orbit coupling, a narrow gap in r²SCAN of a compound of Sb, Te, Hg or Tl can be too wide as well as too narrow."]}, "run_times": {"this_property": ["r²SCAN+SOC single point with band energies (7 atoms, 108 k-points, with a search for the band edges over many further k-points): 5 s on 16 vCPUs (Intel Xeon)."]}}